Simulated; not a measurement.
{"formula": "Cu2ZnSiS4", "space_group": "Pmn2_1", "property": "relaxed structure and ground state", "method": {"name": "PBE+D3", "program": "dft", "in_general": "The crystal is relaxed with density functional theory in a plane-wave PAW code, using PBE+D3, with spin. That is PBE, a GGA functional, with the D3(BJ) correction for dispersion forces. DFT starts from a learned potential's guess (PET-MAD or PET-OMat) where that lies near the starting structure, and from the starting structure too where the guess goes far. A few collinear magnetic orders are tried wherever a moment survives, and the relaxation keeps the starting symmetry unless such an order lowers it. All this is at 0 K, for perfectly ordered crystals, without zero-point energy, spin–orbit coupling or a Hubbard U."}, "values": {"volume_Å3_per_atom": 17.66, "density_g_per_cm3": 4.1, "formation_energy_eV_per_atom": -0.568, "band_gap_eV": 1.43, "least_direct_gap_eV": 1.43, "magnetic_order": "none"}, "structure": {"cell": {"a": 7.274, "b": 6.373, "c": 6.097}, "sites": [["Cu", "4b", 0.2478, 0.1725, 0], ["Zn", "2a", 0, 0.3484, 0.4901], ["Si", "2a", 0, 0.6705, 0.9888], ["S", "2a", 0, 0.3537, 0.8728], ["S", "2a", 0, 0.6814, 0.3408], ["S", "4b", 0.238, 0.8358, 0.8698]], "relaxed_in": "PBE+D3", "starting_structure": "a measured one from the Crystallography Open Database", "before_relaxation": {"space_group": "Pmn2_1", "cell": {"a": 7.437, "b": 6.4, "c": 6.139}, "sites": [["Cu", "4b", 0.2474, 0.1743, 0], ["Zn", "2a", 0, 0.3475, 0.496], ["Si", "2a", 0, 0.6743, 0.9921], ["S", "2a", 0, 0.3611, 0.874], ["S", "2a", 0, 0.6784, 0.3411], ["S", "4b", 0.2373, 0.8276, 0.8783]]}}, "measured": ["Measured at an unlisted temperature: a = 7.437 Å, b = 6.400 Å and c = 6.139 Å (Rosmus and Aitken, Acta Crystallographica E, 2011; COD 2229829). The relaxed volume is 3.3% smaller. In the measured cell, the relaxed fractional coordinates put every atom within 0.07 Å of its measured place."], "notes_on_the_results": {"notes": ["Relaxed Cu₂ZnSiS₄: space group Pmn2_1, 16 atoms in the primitive cell, 17.66 Å³ per atom, 4.10 g/cm³", "Neighbours: Cu has 4 S at 2.26 to 2.29 Å [CuS₄ tetrahedron, angles 105 to 114°]. Zn has 4 S (1 at 2.31, 1 at 2.33 and 2 at 2.36 Å) [ZnS₄ tetrahedron]. Si has 4 S (1 at 2.14 and 3 at 2.15 Å) [SiS₄ tetrahedron]. S1 has 1 Si at 2.14 Å, 2 Cu at 2.28 Å and 1 Zn at 2.33 Å. S2 has 1 Si at 2.15 Å, 2 Cu at 2.27 Å and 1 Zn at 2.31 Å. S3 has 1 Si at 2.15 Å, 2 Cu at 2.26 and 2.29 Å and 1 Zn at 2.36 Å. The shortest Cu–Zn distance is 3.56 Å, Cu–Cu 3.61 Å, Zn–Si 3.64 Å and Cu–Si 3.64 Å.", "Formation energy: −0.568 eV per atom, from fcc Cu (space group Fm-3m), hcp Zn (space group P6_3/mmc), Si (space group Fd-3m) and orthorhombic S₈ (space group Fddd).", "Magnetism: no moments survive from a start with parallel spins.", "Band gap (PBE+D3): 1.43 eV, direct, at Γ."]}, "run_times": {"this_calculation": ["PBE+D3 single point, 2 runs (16 atoms): 12 s (36 k-points, spin-polarised) and 17 s (150 k-points) on 4 vCPUs (AMD EPYC).", "PBE+D3 relaxation (16 atoms, 36 k-points, 5 steps): 12 s on 4 vCPUs (AMD EPYC).", "PBE+D3 single point with band energies, 2 runs (16 atoms, 36 k-points): 7 s (bands at 4 k-points) and 20 s (bands at 72 k-points) on 4 vCPUs (AMD EPYC).", "s-dftd3, D3 dispersion energies at several volumes (16 atoms): 2 s on 4 vCPUs (AMD EPYC).", "Together these used 4.7 vCPU-minutes."]}}